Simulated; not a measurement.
{"formula": "Hf2ON2", "space_group": "P1", "property": "band gap", "method": {"name": "HSE06, without phonons or spin–orbit coupling, but for the values that name the coupling", "program": "dft", "known_error": "In our tests on 150 semiconductors to which it gave 1 to 4 eV, HSE06 missed the measured gap by 0.3 eV on average, and was up to about 1 eV too narrow in ionic ones."}, "notes": ["HSE06's band edges were sought on its k-mesh, at points where the ground state's bands lie at or near their edges, and where its own levels pointed to a narrower gap. So a place that symmetry doesn't fix is usually taken from those bands, and is only rough.", "The change that spin–orbit coupling makes to the gap is from HSE06 made self-consistent with it.", "Coordinates of k are in the reciprocal axes of the conventional cell."], "caution": "The crystal's structure or ground state is in some doubt; see the notes after the results.", "values": {"band_gap_eV": 3.17, "gap_type": "indirect, but nearly direct", "valence_top_at": "near k = (0.25, 0.24, −0.23)", "conduction_bottom_at": "Γ", "least_direct_gap_eV": 3.2, "least_direct_gap_at": "Γ", "band_gap_with_spin_orbit_eV": 3.16, "gap_type_with_spin_orbit": "indirect", "least_direct_gap_with_spin_orbit_eV": 3.2}, "structure": {"cell": {"a": 8.696, "b": 8.695, "c": 8.701, "alpha": 109.56, "beta": 109.46, "gamma": 109.19}, "sites": [["Hf", "1a", 0, 0, 0], ["Hf", "1a", 0.0008, 0.4914, 0.4952], ["Hf", "1a", 0.0352, 0.7178, 0.2489], ["Hf", "1a", 0.2148, 0.1774, 0.4605], ["Hf", "1a", 0.245, 0.4578, 0.2204], ["Hf", "1a", 0.2533, 0.9574, 0.7152], ["Hf", "1a", 0.2864, 0.7607, 0.9667], ["Hf", "1a", 0.4645, 0.2104, 0.1856], ["Hf", "1a", 0.5008, 0.9369, 0.4367], ["Hf", "1a", 0.5074, 0.4354, 0.9271], ["Hf", "1a", 0.5362, 0.7186, 0.7429], ["Hf", "1a", 0.7152, 0.6783, 0.473], ["Hf", "1a", 0.74, 0.4653, 0.7131], ["Hf", "1a", 0.7601, 0.9779, 0.215], ["Hf", "1a", 0.7947, 0.2529, 0.9665], ["Hf", "1a", 0.9599, 0.2149, 0.6832], ["O", "1a", 0.0276, 0.5007, 0.771], ["O", "1a", 0.2183, 0.2021, 0.7306], ["O", "1a", 0.2302, 0.6878, 0.1609], ["O", "1a", 0.4872, 0.4762, 0.1755], ["O", "1a", 0.5146, 0.6919, 0.9967], ["O", "1a", 0.5175, 0.1945, 0.9502], ["O", "1a", 0.7722, 0.9303, 0.4576], ["O", "1a", 0.9795, 0.7493, 0.4805], ["N", "1a", 0.0168, 0.4604, 0.2546], ["N", "1a", 0.029, 0.2323, 0.9449], ["N", "1a", 0.2064, 0.9539, 0.9406], ["N", "1a", 0.269, 0.2428, 0.2661], ["N", "1a", 0.282, 0.7242, 0.7058], ["N", "1a", 0.2946, 0.9729, 0.4887], ["N", "1a", 0.4765, 0.4342, 0.6744], ["N", "1a", 0.4808, 0.7059, 0.4833], ["N", "1a", 0.5206, 0.0052, 0.2272], ["N", "1a", 0.7093, 0.1929, 0.6785], ["N", "1a", 0.7215, 0.4238, 0.4407], ["N", "1a", 0.7319, 0.0024, 0.9775], ["N", "1a", 0.7804, 0.51, 0.989], ["N", "1a", 0.7987, 0.7389, 0.7478], ["N", "1a", 0.9749, 0.919, 0.2021], ["N", "1a", 0.9899, 0.238, 0.4498]], "relaxed_in": "r²SCAN", "starting_structure": "a calculated one from the Materials Project"}, "ground_state": {"method": "r²SCAN", "program": "dft", "energy_above_hull_meV_per_atom": 5, "band_gap_eV": 2.44, "band_gap_with_spin_orbit_eV": 2.42, "magnetic_order": "none"}, "notes_on_the_results": {"notes": ["The remaining notes are on the crystal's structure and ground state.", "The crystal lies 5 meV per atom above another structure of this formula, one from the Materials Project in space group P1 too but with its atoms arranged differently."]}, "run_times": {"this_property": ["HSE06 single point with band energies (40 atoms, 3×3×3 k-mesh, bands at 9 k-points): 7.5 min on 32 vCPUs (Intel Xeon).", "HSE06 single point with band energies (40 atoms, 8 k-points, bands at 1 k-point): 72 s on 16 vCPUs (Intel Xeon).", "HSE06+SOC single point with band energies (40 atoms, 8 k-points, bands at 1 k-point): 9.7 min on 32 vCPUs (Intel Xeon).", "Together these used 9.5 vCPU-hours."]}}